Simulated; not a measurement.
{"formula": "BaLa2CoO5", "space_group": "Immm", "property": "magnetic ground state among collinear orders", "method": {"name": "r²SCAN+U (U = 2.3 eV on Co)", "program": "dft", "known_error": "On oxides and halides with a U in our tests, it told rightly whether a magnet has a net moment or is an antiferromagnet in 158 of 184, missed measured ordered moments by 0.3 μB on average, and gave an order to 10 of 11 that really have none. Its competing phases and elements may have used any of our builds. Put on one zero, their energies agreed within 0.13 meV per atom in nine of ten, but about one magnetic run in fifty ended in another state."}, "notes": ["The moments are spins alone, and a site's is that within a sphere whose radius is about 0.4 of its atom's shortest bond.", "A label such as O2 counts that element's sites, in the structure's order.", "In our tests on oxides, the gap in r²SCAN with a U missed measured ones by 0.5 eV on average, and was about as often too wide as too narrow."], "caution": "Some of these results are doubtful; see the notes after them.", "values": {"magnetic_order": "antiferromagnetic", "kind_of_order_is_decided_in_this_method": true, "net_moment_μB_per_formula_unit": 0.0, "site_moments_μB": {"Co": [2.49, -2.49], "O2": [0.04, -0.04]}, "list_of_orders": [{"order": "the ground state's order (spins opposed in all of the Co–Co pairs at 3.87 Å, all at 6.06 Å and half at 6.99 Å)", "energy_meV_per_magnetic_atom": -46}, {"order": "spins opposed in all of the Co–Co pairs at 3.87 Å, none at 6.06 Å and half at 6.99 Å", "energy_meV_per_magnetic_atom": -46}, {"order": "spins opposed in none of the Co–Co pairs at 3.87 Å, none at 6.06 Å and all at 6.99 Å", "energy_meV_per_magnetic_atom": -0.3}, {"order": "spins opposed in none of the Co–Co pairs at 3.87 Å, all at 6.06 Å and half at 6.99 Å", "energy_meV_per_magnetic_atom": -0.3}, {"order": "parallel spins", "energy_meV_per_magnetic_atom": 0}]}, "structure": {"cell": {"a": 3.866, "b": 6.063, "c": 11.983}, "sites": [["Ba", "2a", 0, 0, 0], ["La", "4j", 0.5, 0, 0.2974], ["Co", "2c", 0.5, 0.5, 0], ["O", "2d", 0.5, 0, 0.5], ["O", "8l", 0, 0.2436, 0.3568]], "relaxed_in": "r²SCAN+U (U = 2.3 eV on Co)", "starting_structure": "a calculated one from the Open Quantum Materials Database"}, "ground_state": {"method": "r²SCAN+U", "program": "dft", "energy_above_hull_meV_per_atom": 18}, "notes_on_the_results": {"notes": ["By their coarse meshes of k-points, the list's energies can be several meV off.", "The crystal lies 18 meV per atom above another structure of this formula, one from our own calculations in space group I4/mcm.", "Spins are opposed in all of the Co–Co pairs at 3.87 Å. The spins form alternating (110) layers, 3.3 Å apart. The pairs that O bridges at over 140° are Co–O–Co at 3.87 Å (180°), all opposed.", "This is the lowest state found from six collinear starts. The list's distances and energies, per Co, are from rougher runs with fewer k-points, on the structure relaxed from parallel spins. With the two compared states relaxed and with the full k-points, this state lies 46 meV per Co below parallel spins. The list leaves out the state without moments, which lies at +2079.", "The electrons with a U may settle in several states, and this is the lowest that a search found in this cell."]}}